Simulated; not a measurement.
{"formula": "C26H31NO3", "space_group": "P1", "property": "band gap under pressure", "method": {"name": "r²SCAN+rVV10, from cells of slightly less and more volume with the shape and atoms relaxed, at 0 K", "program": "dft", "known_error": "In our tests of r²SCAN on nine mostly stiff crystals without moments, the gap's dE/d ln V was on average 1.0 eV from the measured one and its dE/dP 7 meV per GPa, though a soft crystal's error per GPa can be many times that."}, "notes": ["Its molecules, chains or layers are only weakly bound to one another, so the modulus, and any slope per GPa, is rough.", "The remaining notes are on the crystal's structure and ground state.", "In a crystal of molecules, the gap in r²SCAN+rVV10 was typically 35 to 45% narrower than by G₀W₀ in our tests."], "caution": "Some of these results are doubtful; see the notes after them.", "values": {"gap_slope_with_pressure_meV_per_GPa": -4.5, "gap_slope_with_log_volume_eV": 0.06, "least_direct_gap_slope_with_log_volume_eV": 0.04, "hydrostatic_bulk_modulus_GPa": 12.8}, "structure": {"cell": {"a": 5.667, "b": 8.793, "c": 11.271, "alpha": 109.18, "beta": 93.99, "gamma": 100.91}, "sites": [["C", "1a", 0, 0, 0], ["C", "1a", -0.0008, 0.0476, 0.4042], ["C", "1a", -0.0009, 0.5068, 0.5205], ["C", "1a", 0.0467, 0.882, 0.8759], ["C", "1a", 0.0487, 0.6366, 0.4573], ["C", "1a", 0.0513, 0.5856, 0.6644], ["C", "1a", 0.0979, 0.1161, 0.532], ["C", "1a", 0.1804, 0.3764, 0.0123], ["C", "1a", 0.2338, 0.1312, 0.0689], ["C", "1a", 0.2499, 0.4937, 0.9563], ["C", "1a", 0.3034, 0.2499, 0.0004], ["C", "1a", 0.4428, 0.4851, 0.8862], ["C", "1a", 0.4904, 0.2385, 0.9258], ["C", "1a", 0.5605, 0.356, 0.8693], ["C", "1a", 0.6045, 0.37, 0.3628], ["C", "1a", 0.613, 0.9558, 0.4628], ["C", "1a", 0.6228, 0.5496, 0.5969], ["C", "1a", 0.6389, 0.8852, 0.2323], ["C", "1a", 0.6671, 0.5032, 0.3034], ["C", "1a", 0.712, 0.0211, 0.5903], ["C", "1a", 0.7281, 0.4227, 0.4993], ["C", "1a", 0.755, 0.9669, 0.3684], ["C", "1a", 0.8137, 0.7813, 0.7895], ["C", "1a", 0.9141, 0.9076, 0.0862], ["C", "1a", 0.9415, 0.5652, 0.3176], ["C", "1a", 0.9557, 0.1026, 0.6254], ["H", "1a", 0.0226, 0.4613, 0.2697], ["H", "1a", 0.0346, 0.1565, 0.7248], ["H", "1a", 0.0312, 0.385, 0.0677], ["H", "1a", 0.0749, 0.494, 0.7082], ["H", "1a", 0.1133, 0.058, 0.3325], ["H", "1a", 0.1061, 0.4144, 0.4847], ["H", "1a", 0.1611, 0.8035, 0.8952], ["H", "1a", 0.1513, 0.9525, 0.8253], ["H", "1a", 0.1559, 0.5934, 0.9704], ["H", "1a", 0.2116, 0.6871, 0.6975], ["H", "1a", 0.2028, 0.2005, 0.1645], ["H", "1a", 0.2449, 0.6843, 0.4693], ["H", "1a", 0.2878, 0.1795, 0.5588], ["H", "1a", 0.3807, 0.0695, 0.0786], ["H", "1a", 0.4076, 0.3335, 0.3598], ["H", "1a", 0.4217, 0.8963, 0.4357], ["H", "1a", 0.4463, 0.8865, 0.2229], ["H", "1a", 0.4996, 0.5797, 0.8457], ["H", "1a", 0.4745, 0.4911, 0.6354], ["H", "1a", 0.5811, 0.137, 0.9122], ["H", "1a", 0.5548, 0.6345, 0.5581], ["H", "1a", 0.5865, 0.608, 0.3495], ["H", "1a", 0.588, 0.4543, 0.2034], ["H", "1a", 0.5991, 0.0088, 0.662], ["H", "1a", 0.6562, 0.7569, 0.1952], ["H", "1a", 0.6615, 0.2594, 0.3056], ["H", "1a", 0.7094, 0.3476, 0.8136], ["H", "1a", 0.7134, 0.313, 0.5267], ["H", "1a", 0.8599, 0.0624, 0.9822], ["H", "1a", 0.9867, 0.6561, 0.2711], ["H", "1a", 0.9713, 0.7422, 0.5057], ["O", "1a", 0.6193, 0.8255, 0.8028], ["O", "1a", 0.7409, 0.9683, 0.15], ["O", "1a", 0.9965, 0.7966, 0.101], ["N", "1a", 0.8289, 0.643, 0.6962]], "relaxed_in": "r²SCAN+rVV10", "starting_structure": "a measured one from the Crystallography Open Database"}, "ground_state": {"method": "r²SCAN+rVV10", "program": "dft", "energy_above_hull_meV_per_atom": 128, "band_gap_eV": 4.3, "magnetic_order": "none"}, "notes_on_the_results": {"notes": ["With 2% less and more volume (steps of 0.02 in ln V), and the shape and atoms relaxed, the pressure changes by +0.28 and −0.23 GPa, which is a bulk modulus of 12.8 GPa. Each 1% of volume changes a by 0.44%, b by 0.31% and c by 0.21%, and the angles too.", "The r²SCAN+rVV10 gap changes by −2 meV when squeezed and by +1 meV when stretched, so dE/d ln V is 0.06 eV and dE/dP is −4.5 meV per GPa.", "The gap stays direct, so the least direct gap has nearly the same slope.", "A slope of under 1 eV in the volume is within the method's error, so even its sign is unsure.", "The remaining notes are on the crystal's structure and ground state.", "Its volume ends 7% smaller than in the measured structure from which it began. The calculation leaves out thermal and zero-point expansion."]}, "run_times": {"this_property": ["r²SCAN+rVV10 relaxation in a fixed cell, 11 runs (61 atoms, 96 k-points): from 66 s (1 step) to 7.2 min (10 steps) on 16 vCPUs (Intel Xeon), summing to 37 min.", "r²SCAN+rVV10 single point with band energies, 3 runs (61 atoms, 24 k-points, bands at 80 k-points): 32 to 51 s each on 16 vCPUs (Intel Xeon), summing to 1.9 min.", "Together these used 10 vCPU-hours."]}}